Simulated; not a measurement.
{"formula": "SrMgPt2Ge2", "space_group": "P-3m1", "property": "optical response and colour of a metal", "method": {"name": "r²SCAN", "program": "dft", "known_error": "In our tests on 21 metals, its reflectance near 633 nm missed the measured one by 4 percentage points in the median, but by 19 to 28 in copper, TiN and AuAl₂, and in an earlier test by 38 in VN."}, "notes": ["The spectrum is that of independent particles, without local fields or spin–orbit coupling. The free electrons' damping isn't calculated, but taken as 0.1 eV. The transitions between bands are smeared by 0.1 eV, and their lifetimes, which would smooth peaks and dips, are left out.", "The lowest plasmon is taken as the first energy at which ε₁ rises through zero with an ε₂ under 2, or under 5 if that zero is sharp. The strongest peak of energy loss can lie far higher. Over 8 eV ε₁ often grazes zero, so the plasmon can be many eV wide, and another zero could have counted. Its energy hasn't been tested against measurement."], "values": {"unscreened_plasma_energy_of_free_electrons_eV": 5.45, "least_unscreened_plasma_energy_over_polarisations_eV": 1.97, "polarisation_of_plasmon_and_onset": "across c", "lowest_plasmon_eV": 14.7, "interband_onset_eV": null, "reflectance_percent": {"450 nm": 37, "550 nm": 56, "633 nm": 62, "650 nm": 61}, "permittivity_at_633_nm": {"ε1": -3.9, "ε2": 8.2}, "interband_ε2": {"0.5 eV": 19, "0.75 eV": 17, "1 eV": 23, "1.25 eV": 18, "1.5 eV": 11, "2 eV": 7.2, "3 eV": 10, "5 eV": 6.0}, "plasmonic_quality_−ε1/ε2_at_633_nm": 0.47, "colour_CIELAB": {"L*": 79, "a*": 3, "b*": 19, "C*": 19}, "sunlight_absorbed_by_an_opaque_piece_percent": 42, "daylight_through_a_10_nm_film_percent": 43, "width_of_hyperbolic_range_eV": 0.82, "absorption_of_a_small_sphere_in_water_um2_per_um3": {"400 to 700 nm": 25, "700 to 1350 nm": 4.4}, "mean_interband_ε2_from_800_to_2500_nm": 18}, "structure": {"cell": {"a": 4.345, "c": 7.362}, "sites": [["Sr", "1a", 0, 0, 0], ["Mg", "1b", 0, 0, 0.5], ["Pt", "2d", "1/3", "2/3", 0.3206], ["Ge", "2d", "1/3", "2/3", 0.6975]], "relaxed_in": "r²SCAN", "starting_structure": "a calculated one from the Alexandria database"}, "ground_state": {"method": "r²SCAN", "program": "dft", "energy_above_hull_meV_per_atom": 0, "magnetic_order": "none"}, "notes_on_the_results": {"notes": ["A reflectance is a flat surface's at normal incidence, and the colour is that of its mirror reflection in daylight. They and ε are means over polarisations. The film is free-standing, and the sunlight is AM1.5G. The sphere is far smaller than the wavelength, and a value for a range is a mean over photon energy.", "The crystal is so anisotropic that the film is calculated from the whole tensor of ε, and not from its mean. The film's value is the daylight that passes through flat grains which are much wider than the wavelength, averaged over all their orientations, for unpolarised light that falls face on. A single crystal 10 nm thick would pass 39 to 54%, depending on its orientation. A film whose grains are far smaller than its thickness would pass 41%, by Bruggeman's effective medium. We haven't tested either model of the grains against a measured film, and grains of a size between them can give a value outside both.", "The free electrons' plasma energy is 5.45 eV (6.5 across c and 2.0 along c). The plasmon is given for light polarised across c, where the crystal conducts best. That polarisation's ε₁ first rises through zero at 2.73 eV, but with an ε₂ of 5.8 that is too damped to count as a plasmon. The lowest zero that is sharp, or has little loss, is the plasmon at 14.70 eV.", "Up to 8 eV, the mean ε₂ of the transitions between bands has local peaks of 24 at 1.0 eV and 10 at 2.9 eV. For light polarised across c, the ε₂ of the transitions between bands is already over 1 at 0.3 eV, the lowest energy that is looked at, so no onset is given. A clear window, in which it stays under 1 just above the plasmon, is looked for only where the plasmon lies under 5 eV.", "At 633 nm, by axis, ε is −12 + 8.3i across c and 13 + 7.9i along c. Depending on the polarisation, it reflects 75% across c and 36% along c, a contrast of 38 points by the unrounded values.", "Between 0.5 and 5 eV, a small sphere of it in water absorbs with its most prominent peak at 2.34 eV, where its cross-section for each volume is 39 μm² per μm³ and ε is −3.7 + 4.6i for the polarisation that absorbs most. By 5 eV that cross-section has risen further, to 61. The sphere's plasmon needs ε₁ near −3.5 and a small ε₂.", "From 1.47 eV to 2.29 eV the crystal is hyperbolic: ε₁ is negative for one polarisation and positive for another, and in both larger in size than ε₂. The loss matters least at 2.01 eV, where ε is −11 + 7.1i across c and 13 + 8.3i along c. Its lower end is set by the positive ε₁, and just beyond it ε is 8.6 + 8.7i along c. Its upper end is set by the positive ε₁, and just beyond it ε is 13 + 14i along c. The next widest such range is from 0.51 to 0.88 eV."]}, "run_times": {"this_property": ["r²SCAN single point with independent-particle optics (6 atoms, 576 k-points, 95 bands, k·p interpolation between the k-points): 61 s on 4 vCPUs (AMD EPYC)."]}}